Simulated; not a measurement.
{"defect": "interstitial F", "place": "1.7 Å into the amorphous InGaZnO₄ from interface 2, amorphous InGaZnO₄ over amorphous SiO₂", "stack": "amorphous SiO₂ on amorphous InGaZnO₄", "series": ["an interstitial at one place by the interface (at atom O222) in a stack of amorphous SiO₂ on amorphous InGaZnO₄, by its element"], "model": "The clean cell has 245 atoms and is 11.0 × 11.0 Å in the plane. It repeats 14 Å of amorphous InGaZnO₄ and 12 Å of amorphous SiO₂, with no vacuum. The periodic stack has 14 Å of amorphous InGaZnO₄ and 12 Å of amorphous SiO₂, with two abrupt interfaces and no hydrogen. Both glasses were melted and quenched together, with walls to keep their cations from mixing, on the learned potential NEP89, and then annealed on the learned potential PET-MAD, while a restraint kept the layers from polarising along the normal. This one was chosen from 8 that r²SCAN relaxed, by their energies, gaps, built-in fields and odd coordinations. r²SCAN aged it by keeping whichever of 644 local disturbances lowered it, and relaxed its atoms and its period at a fixed area. The disorder of so small a cell leaves a built-in field of about 0.6 V/nm in the amorphous SiO₂, in r²SCAN. It is one model of many possible local structures.", "method": "Plane-wave PAW DFT in our DFT code, with waves that fade out about a cutoff of 510 eV and end at 561, the one k-point (¼, ¼, ¼) and 0.01 eV of Gaussian smearing. The meta-GGA r²SCAN and the screened hybrid HSE06 each relaxed all the atoms, at a fixed lattice. The learned potential PET-MAD, which knows no charge, relaxed 86 starts near this site and proposed 32 forms. Rough neutral single points, and then the relaxed states' orbitals, suggested which charges could be stable with the Fermi level between about -1.2 and 4.2 eV on HSE06's scale below. No charge past ±4 was tried, nor past ±2 in a cell that differs from the clean one only by an O atom or an added H. r²SCAN relaxed the likeliest forms, and some that were built by rule, with the charge +1, 0 or −1. In each charge that it held, it also relaxed any new form among the lowest two that another learned potential found from those forms and 32 or more distortions. That search had two rounds, whose starts and forms are counted together, repeats included. The second had more and other distortions, and handed up to twice as many forms to r²SCAN. HSE06 relaxed the lowest of them and further starts, with the charge +1 or −1. Each charge's lowest state was then solved again, in every functional, with a free spin and a search for lower electronic states. A charge counts only if it stays at the defect. Its periodic images are removed by this study's own solution of Komsa and Pasquarello's model, with a Gaussian charge and a fitted dipole between layers of calculated permittivity, lined up at the far atoms. As a check, HSE06 relaxed each state again in a cell of twice the area, without that search. A layer's band edges are calculated apart, in the same functional on a k-mesh, and lined up by the potential at its inner atoms. They are the bulk material's, and lack a thin layer's confinement, though a monolayer's are those of the lone sheet. A crystal's have r²SCAN's shift from spin–orbit coupling, which nothing else has, and a glass's lie in the tails of its bands. No energy has vibrations or temperature.", "known_errors": "Against 10 measured levels of dangling bonds at Si and SiC under SiO₂, HSE06 was 0.58 eV off on average (28% of the gap). That failed our check, as it did no better between like cases than predicting no change. On Si its +1/0 levels were on average 0.31 eV too low (28%), and its 0/−1 levels 0.13 eV too high (12%). On SiC those of a C adatom over a second-layer C, which may not be the measured centre, were 2.01 eV too high (62%). Against 46 measured levels of main-group defects in bulk crystals, placed in the middle of such stacks' channels, HSE06 gave a value for 43, and was 0.13 eV off on average (7% of the gap). That missed our marks, but beat predicting no change between like cases. Against 24 measured levels of transition metals placed likewise, HSE06 was 0.18 eV off on average (13% of the gap). That passed our check. Against 9 measured levels in insulators, which are less surely assigned, HSE06 gave a value for 7, and was 0.54 eV off on average (8% of the insulator's calculated gap), mostly too low. That missed our marks, but beat predicting no change between like cases. Against 36 measured valence offsets at insulators, HSE06 was 0.73 eV off on average (36% of their size), mostly too low. That missed our marks, but beat predicting no change between like cases. HSE06's isotropic hyperfine couplings were a median of 22% from 9 measured ones. That missed our marks, but beat predicting no change between like cases. This stack's HSE06 barrier for holes from amorphous InGaZnO₄ into amorphous SiO₂, as a mean over its interfaces, is 0.81 eV (51%) under one laboratory's measurement. A 4×4 k-mesh moved r²SCAN's formation energies of seven defects by up to 0.03 eV (about 1%) in a stack on Si that is 12 Å wide, and a Si vacancy's by 0.18 eV (about 5%) in one of 11 Å. The search for forms had one round unless the method says two, and it can miss a lower one, above all in a glass. After one round, a harder search put some charge over 0.1 eV lower in r²SCAN in 18 of 70 random defects, by 0.55 eV on average (19% of those formation energies) and up to 1.3. After two, a third round did so in 8 of 50 others, by 0.47 eV on average (23% of those formation energies) and up to 1.0. A state with fewer than two unpaired electrons had our DFT code's light search for lower electronic states, and its standard one lowered none of 180 such states. In 139 defects, VASP's r²SCAN levels on the same structures differed by 0.02 eV on average (0.8% of the first layer's HSE06 gap).", "notes": ["In HSE06 these atoms have left their sites in the clean stack, by up to 2.4 Å: in charge +1, O95. The energies and levels of such a charge include that rearrangement.", "In HSE06's charge +1 the stack's own anions have bonded to each other (O95–O227), which takes two holes. A level that makes such a bond may be the stack's own, and the search reaches it beside only some defects.", "In HSE06's charge +1 the added atom has pushed one of the stack's own over 2 Å away. The place given is the added atom's, and the trap may lie several Å from it.", "A level within about 1 eV of an edge of amorphous InGaZnO₄ may be that of a carrier which the glass traps by itself, beside the defect.", "In charge −1 it lies 0.7 Å into the amorphous InGaZnO₄ from interface 2, amorphous InGaZnO₄ over amorphous SiO₂."], "conventions": "Edges, levels and orbitals count from each functional's own valence edge of amorphous InGaZnO₄, where that layer comes nearest to the defect. A formation energy has the Fermi level there, and exchanges atoms with F₂ molecules. Atoms keep their numbers in the clean stack. The near atoms' places count from the defect's centre, with z across the layers. Each is at its periodic image nearest that, so a bond may cross the cell's edge. An IAO charge is an atom's charge in our DFT code's intrinsic atomic orbitals. A distortion includes any shift of whole layers against each other, which so small a cell can exaggerate.", "band_edges_eV": {"HSE06": {"amorphous InGaZnO₄": {"valence": 0.0, "conduction": 2.62}, "amorphous SiO₂": {"valence": -1.16, "conduction": 6.31}}, "HISS": {"amorphous InGaZnO₄": {"valence": 0.0, "conduction": 3.55}, "amorphous SiO₂": {"valence": -1.33, "conduction": 7.21}}, "TASK": {"amorphous InGaZnO₄": {"valence": 0.0, "conduction": 2.47}, "amorphous SiO₂": {"valence": -1.38, "conduction": 7.11}}, "r²SCAN": {"amorphous InGaZnO₄": {"valence": 0.0, "conduction": 1.51}, "amorphous SiO₂": {"valence": -1.18, "conduction": 5.18}}}, "lowest held charges as the Fermi level rises through the gap of amorphous InGaZnO₄": {"HSE06": ["+1", "−1"], "HISS": ["+1", "−1"], "TASK": ["−1"], "r²SCAN": ["−1"]}, "charge_transition_levels": [{"charges": "+1/−1", "eV": {"HSE06": 0.94, "HISS": 1.4, "TASK": -0.24, "r²SCAN": -0.04}, "against amorphous InGaZnO₄": {"in the gap": ["HSE06", "HISS"], "under the valence edge": ["TASK", "r²SCAN"]}, "in_HSE06": {"both_charges_can_be_the_lowest": true, "mass_weighted_distortion_angstrom_root_u": 19.5, "note": "The two charges differ in their bonds, so the distortion and any relaxation energy include that rebonding, which may have a barrier.", "from the edges of amorphous InGaZnO₄, eV": {"over_valence": 0.94, "under_conduction": 1.69}, "from the edges of amorphous SiO₂, eV": {"over_valence": 2.1, "under_conduction": 5.37}, "eV in a cell of twice the area": 0.92}}], "charge_states": [{"charge": "+1", "formation_energy_eV": {"HSE06": -2.02, "HISS": -2.64, "r²SCAN": -1.23}, "in_HSE06": {"net_spin_moment_mu_B": 0, "atoms": [{"atom": "F246", "bonds_angstrom": {"Ga15": 1.886, "Zn42": 2.149}, "bond_angles_degrees": [122.1], "iao_charge": -0.62}, {"atom": "Ga15", "bonds_angstrom": {"O134": 1.785, "O218": 1.811, "O95": 1.867, "F246": 1.886}, "bond_angles_degrees": [90.9, 103.5, 108.3, 109.4, 113.1, 129.7], "iao_charge": 1.15, "iao_charge_in_the_clean_stack": 1.02}, {"atom": "O227", "bonds_angstrom": {"O95": 1.442, "Zn46": 2.086, "In40": 2.196}, "bond_angles_degrees": [96.2, 110.7, 120.8], "iao_charge": -0.57, "iao_charge_in_the_clean_stack": -1.03}, {"atom": "Zn42", "bonds_angstrom": {"O75": 1.942, "O198": 1.945, "O71": 1.945, "F246": 2.149}, "bond_angles_degrees": [88.7, 90.9, 103.9, 107.0, 118.9, 137.2], "iao_charge": 1.55, "iao_charge_in_the_clean_stack": 1.53}, {"atom": "O95", "bonds_angstrom": {"O227": 1.442, "Ga15": 1.867, "Zn55": 1.938}, "bond_angles_degrees": [95.5, 117.8, 125.1], "iao_charge": -0.55, "iao_charge_in_the_clean_stack": -1.15}, {"atom": "Zn55", "bonds_angstrom": {"O181": 1.867, "O95": 1.938, "O204": 1.952, "O189": 2.161}, "bond_angles_degrees": [82.9, 94.0, 95.4, 102.1, 126.9, 138.5], "iao_charge": 1.52, "iao_charge_in_the_clean_stack": 1.51}, {"atom": "Zn59", "bonds_angstrom": {"O119": 1.929, "O90": 1.939, "O222": 2.021, "O117": 2.132}, "bond_angles_degrees": [84.0, 89.7, 93.5, 104.5, 135.7, 159.6], "iao_charge": 1.55, "iao_charge_in_the_clean_stack": 1.54}], "new_bonds_angstrom": {"Ga15–F246": 1.89, "In40–O224": 2.34, "Zn42–F246": 2.15, "Zn55–O189": 2.16, "O95–O227": 1.44}, "broken_bonds_angstrom": {"Ga15–O227": 2.47, "Zn42–O95": 4.0, "Zn55–O227": 3.01, "Zn59–O95": 4.67}, "largest_move_of_a_host_atom_angstrom": {"within 5 Å": 2.36, "beyond": 0.54}, "included_correction_for_periodic_images_eV": 0.03, "near_atoms_angstrom": {"F246": [0.0, 0.0, 0.0], "Ga15": [-1.32, -1.05, 0.85], "Zn42": [-0.48, 1.41, -1.55], "Zn59": [2.46, -0.96, 0.18], "O95": [-1.6, 0.28, 2.12], "O222": [1.32, -2.14, -1.0], "O75": [-2.3, 1.47, -0.86], "Zn55": [-0.16, 1.54, 2.45], "O218": [-0.52, -2.53, 1.53], "O198": [0.7, 2.91, -1.2], "O71": [-1.07, 0.38, -3.09], "O134": [-2.97, -1.46, 0.3], "O204": [-0.97, 2.96, 1.38], "O119": [2.19, -2.07, 1.74], "O117": [3.43, 0.78, 0.93], "Si152": [1.34, -2.25, -2.63], "In29": [0.96, -3.6, 0.49], "O227": [-2.18, -0.59, 3.11], "O181": [1.54, 1.55, 3.21], "O90": [3.79, -0.85, -1.23], "O189": [-0.72, 2.38, 4.36], "Zn46": [-1.15, -1.04, 4.87], "In40": [-3.9, 0.37, 4.08]}}, "change of HSE06's formation energy in a cell of twice the area, eV": 0.02, "higher_forms_without_the_electronic_search": {"HSE06": [{"eV_higher": 0.11, "net_spin_moment_mu_B": 0, "new_bonds_angstrom": {"Ga15–F246": 1.86, "In40–O224": 2.38, "Zn42–F246": 2.19, "Zn46–O73": 2.22, "Zn46–O95": 2.02, "Zn55–O189": 2.22, "O95–O227": 1.46}, "broken_bonds_angstrom": {"Ga15–O95": 2.39, "Zn42–O95": 4.8, "Zn46–O227": 2.85, "Zn55–O227": 2.68, "Zn59–O95": 4.52}}], "r²SCAN": [{"eV_higher": 0.09, "net_spin_moment_mu_B": 0, "new_bonds_angstrom": {"Ga15–F246": 1.87, "In40–O224": 2.37, "Zn42–F246": 2.17, "Zn46–O73": 2.23, "Zn46–O95": 2.01, "O95–O227": 1.5}, "broken_bonds_angstrom": {"Ga15–O95": 2.37, "Zn42–O95": 4.77, "Zn46–O227": 2.87, "Zn55–O227": 2.66, "Zn59–O95": 4.5}}, {"eV_higher": 0.34, "net_spin_moment_mu_B": 0, "new_bonds_angstrom": {"In29–F246": 2.19, "Zn55–O189": 2.21, "Zn59–O181": 2.26, "O90–O222": 1.44, "Si152–F246": 1.76}, "broken_bonds_angstrom": {"Ga17–O181": 3.01, "In29–O222": 2.93, "Zn59–O90": 3.12, "Zn59–O222": 2.56}}, {"eV_higher": 0.52, "net_spin_moment_mu_B": 0, "new_bonds_angstrom": {"Ga10–O95": 2.2, "Ga15–F246": 1.87, "In40–O224": 2.46, "Zn42–F246": 2.13, "Zn55–O189": 2.1, "O95–O218": 1.5}, "broken_bonds_angstrom": {"Ga15–O218": 2.32, "Zn42–O95": 4.83, "Zn55–O95": 3.23, "Zn59–O95": 3.56}}, {"eV_higher": 1.29, "net_spin_moment_mu_B": 0, "new_bonds_angstrom": {"Zn42–F246": 2.2, "Zn55–O189": 2.16, "O95–F246": 1.47}, "broken_bonds_angstrom": {"Zn42–O95": 3.44, "Zn59–O95": 2.52}}]}}, {"charge": "−1", "formation_energy_eV": {"HSE06": -0.14, "HISS": 0.16, "r²SCAN": -1.31}, "in_HSE06": {"net_spin_moment_mu_B": 0, "atoms": [{"atom": "F246", "bonds_angstrom": {"Zn59": 2.005, "In39": 2.27}, "bond_angles_degrees": [91.3], "iao_charge": -0.69}], "new_bonds_angstrom": {"In39–F246": 2.27, "Zn59–F246": 2.01}, "largest_move_of_a_host_atom_angstrom": {"within 5 Å": 0.34, "beyond": 0.16}, "included_correction_for_periodic_images_eV": 0.08, "near_atoms_angstrom": {"O95": [-0.03, 0.12, 0.6], "Zn42": [-0.43, 1.2, -1.08], "Zn59": [1.94, -0.67, 0.26], "Ga15": [-1.33, -1.02, 1.22], "F246": [1.87, 0.86, -1.04], "O222": [1.11, -2.06, -0.97], "Zn55": [-0.16, 1.26, 2.24], "O75": [-2.42, 1.46, -0.64], "O71": [-1.09, 0.38, -2.83], "O218": [-0.55, -2.63, 1.64], "O134": [-2.93, -1.42, 0.47], "O198": [0.49, 3.05, -1.28], "O204": [-0.92, 2.88, 1.45], "O119": [2.14, -2.07, 1.74], "Si152": [1.27, -2.15, -2.58], "O117": [3.44, 0.8, 1.04], "In29": [0.95, -3.56, 0.51], "In39": [4.13, 1.13, -0.92]}}, "change of HSE06's formation energy in a cell of twice the area, eV": -0.02, "higher_forms_without_the_electronic_search": {"HSE06": [{"eV_higher": 0.18, "net_spin_moment_mu_B": 0, "new_bonds_angstrom": {"Ga8–O211": 2.05, "In23–O185": 2.12, "Zn51–O92": 2.17, "Si156–F246": 1.6}, "broken_bonds_angstrom": {"Ga12–O111": 2.48, "Zn51–O122": 2.41, "Zn60–O62": 2.85, "Si156–O185": 2.69}}], "r²SCAN": [{"eV_higher": 0.2, "net_spin_moment_mu_B": 0, "new_bonds_angstrom": {"Ga8–O211": 2.03, "In23–O185": 2.14, "Zn51–O92": 2.18, "Si156–F246": 1.61}, "broken_bonds_angstrom": {"Zn51–O122": 2.34, "Zn60–O62": 2.67, "Si156–O185": 2.69}}, {"eV_higher": 0.33, "net_spin_moment_mu_B": 0, "new_bonds_angstrom": {"Ga10–O218": 2.06, "Ga15–F246": 2.02, "In29–F246": 2.17, "Zn43–F246": 2.19}}, {"eV_higher": 0.38, "net_spin_moment_mu_B": 0, "new_bonds_angstrom": {"Ga6–O213": 2.03, "Ga8–O211": 2.03, "Ga10–O218": 2.19, "In29–F246": 2.13, "Zn43–F246": 1.93}, "broken_bonds_angstrom": {"Ga6–O81": 2.77, "Zn43–O87": 3.78}}, {"eV_higher": 0.86, "net_spin_moment_mu_B": 0, "new_bonds_angstrom": {"Ga8–O222": 1.79, "In23–O185": 2.22, "Zn51–O92": 2.07, "Si152–F246": 1.61}, "broken_bonds_angstrom": {"Ga6–O201": 2.58, "Ga8–O185": 3.32, "Ga12–O111": 2.93, "In35–O119": 3.04, "Zn51–O122": 2.85, "Zn59–O95": 3.33, "Si152–O222": 3.24}}]}}], "charges_tried_and_not_held": {"r²SCAN": {"0": "a hole lay in the stack's own filled states, wholly or in part"}}, "agreement_of_the_functionals": {"formation_energies_of_one_sign": "1 of 2"}, "run_times": ["r²SCAN relaxation in our DFT code (245 atoms): 102 s on 16 vCPUs (AMD EPYC).", "search of the defect's forms with the learned potential PET-MAD, 2 runs (246 atoms): 592 to 710 s each on 16 vCPUs (AMD EPYC).", "r²SCAN single point with a search for lower states in our DFT code (245 atoms): 126 s on 16 vCPUs (AMD EPYC).", "r²SCAN rough single points on the proposed forms in our DFT code, 5 runs (246 atoms): 156 to 180 s each on 16 vCPUs (AMD EPYC 9755).", "r²SCAN relaxation in our DFT code, 26 runs (245 to 246 atoms): 12 to 41 s each on one H100.", "relaxations with a learned potential, and not DFT, 4 runs (246 atoms): 11 to 16 s each on one shared H100.", "r²SCAN single point with a search for lower states in our DFT code, 2 runs (246 atoms): 13 s each on one H100.", "HSE06 relaxation in our DFT code (245 atoms): 22 s on one H200.", "HSE06 single point with a search for lower states in our DFT code (245 atoms): 39 s on one H200.", "HSE06 relaxation in our DFT code, 7 runs (246 to 491 atoms): 19 to 47 s each on one H100.", "HSE06 single point with a search for lower states in our DFT code, 2 runs (246 atoms): 36 to 37 s each on one H100.", "HISS single point with a search for lower states in our DFT code, 2 runs (246 atoms): 51 to 52 s each on one H100.", "HISS single point with a search for lower states in our DFT code (245 atoms): 61 s on one H200.", "TASK single point with a search for lower states in our DFT code, 2 runs (246 atoms): 13 s each on one H100.", "TASK single point with a search for lower states in our DFT code (245 atoms): 119 s on 16 vCPUs (AMD EPYC)."]}